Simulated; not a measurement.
{"material": "amorphous Si₆₆Y₃₄ oxynitride with 62% N", "family": "silicate glasses and oxynitrides", "design": {"base": "Si", "second": "Y", "second_percent": 34, "third": null, "third_percent": 0, "fourth": null, "fourth_percent": 0, "nitrogen": 62}, "nominal_atomic_percent": {"N": 36.13, "O": 22.15, "Si": 27.54, "Y": 14.18}, "method": "One cell of this glass, which learned potentials quenched from the melt and DFT then relaxed. One cell's values scatter about the glass's. Springs kept the hot anions from pairing. So fast a quench leaves more disorder than a real glass has, and the composition may really crystallise or unmix. VASP then calculated the cells in r²SCAN+rVV10 at one k-point, without spin. A cell counts as relaxed if no force is over 0.15 eV/Å. A learned potential proposes how the ions follow a strain or a field, and directions in which it slides are pinned. That can leave one cell's modulus a fifth too high. The moduli are Voigt's averages, an upper bound. Neighbours are counted within 1.32 times the cation's usual distance to its three nearest anions, and their means are over the cations. The mean bond length averages each kind of bond's median. The formation energy is from the elements' crystals and molecules, whose runs had their own cutoff and k-meshes, with no correction. The electrons' responses are plain r²SCAN's. The spectrum is of independent electrons on a finer mesh, with the empty bands raised by HSE06's shift. Tauc's line is fitted where α is 30,000 to 200,000 per cm, and no gap is given where it ends well below the cells' lowest transitions. The index is at 633 nm, from ε∞ in a finite field, with that spectrum's dispersion.", "check_against_measurements": {"summary": "Against measurements on dense films and bulk glasses of oxides and oxynitrides, this method's mean error, and its root-mean-square error in a change, were: density 1% low and 5% (45 cases); Young's modulus 18% low and 21% (29 cases); index 1% high and 3% (34 cases); dielectric constant κ 3% low and 37% (76 cases); Tauc gap 13% low and 23% (31 cases, and 1 with no value). Over amorphous materials of all sorts, they were 1% high and 2% for 50 bond lengths, and 1% high and 13% for 53 coordination numbers. No formation energy or thermal conductivity was compared.", "properties": {"density": {"bar": "met", "least_change_taken_as_resolved": "12%"}, "Young's modulus": {"bar": "missed, with an error in a change of 21% (23% among films), against a bar of 11% and 64% for predicting no change", "least_change_taken_as_resolved": "26%"}, "refractive index": {"bar": "missed, with an error in a change of 4.1% among films, against a bar of 3.5% and 19% for predicting no change", "least_change_taken_as_resolved": "7%"}, "dielectric constant κ": {"bar": "missed, with an error in a change of 37% (45% among films), against a bar of 15% and 90% for predicting no change", "least_change_taken_as_resolved": "45%"}, "Tauc gap": {"bar": "missed, with an error in a change of 23%, against a bar of 9% and 39% for predicting no change", "least_change_taken_as_resolved": "26%"}, "mean bond length": {"bar": "missed, with an error in a change of 2.7% among films, against a bar of 2% and 22% for predicting no change", "least_change_taken_as_resolved": "4%"}, "mean coordination number": {"bar": "missed, with an error in a change of 13% (15% among films), against a bar of 10% and 69% for predicting no change", "least_change_taken_as_resolved": "17%"}}}, "atoms_in_the_cell": {"N": 36, "O": 21, "Si": 27, "Y": 14}, "density_g_per_cm3": 3.848, "youngs_modulus_gpa": 155.083, "mean_coordination": 4.659, "mean_bond_length_angstrom": 1.993, "formation_energy_ev_per_atom": -2.032, "static_dielectric_constant": 12.565, "refractive_index": 2.028, "tauc_gap_ev": 4.36, "bulk_modulus_gpa": 125.703, "shear_modulus_gpa": 59.906, "electronic_dielectric_constant": 3.976, "hse06_gap_between_levels_at_gamma_ev": 3.922, "failures": [], "structure_from_the_learned_potential": {"cubic_cell_side_angstrom": 10.714, "positions_angstrom": {"N": [[4.753, 5.422, 9.589], [6.029, 8.629, 9.802], [1.927, 9.829, 0.435], [4.368, 0.02, 10.182], [9.291, 2.966, 10.459], [10.303, 2.531, 4.811], [10.704, 8.449, 1.562], [2.063, 4.109, 10.09], [1.075, 0.136, 2.932], [6.77, 10.391, 0.882], [8.845, 8.415, 10.193], [4.471, 8.773, 1.589], [5.138, 7.65, 6.748], [7.027, 5.896, 5.012], [0.819, 2.944, 1.719], [3.797, 3.21, 8.028], [2.866, 1.616, 1.039], [1.91, 1.16, 9.171], [2.417, 5.881, 8.2], [6.878, 2.653, 8.561], [4.447, 9.439, 4.424], [10.634, 9.381, 8.22], [5.874, 2.12, 6.117], [9.676, 5.928, 0.644], [10.232, 0.556, 0.721], [5.297, 1.767, 3.186], [6.67, 3.731, 0.669], [8.258, 0.691, 4.274], [8.655, 3.977, 6.42], [2.385, 8.127, 2.726], [4.851, 4.04, 4.322], [8.071, 4.924, 9.05], [6.894, 8.411, 4.345], [3.645, 3.943, 1.762], [2.56, 2.341, 3.781], [8.107, 10.335, 8.799]], "O": [[9.051, 2.566, 2.361], [2.232, 5.35, 5.489], [10.544, 8.303, 4.184], [7.511, 3.299, 4.14], [9.368, 5.099, 4.022], [0.803, 6.087, 2.913], [6.849, 6.382, 2.249], [0.692, 7.235, 6.691], [2.928, 7.355, 10.656], [1.528, 9.778, 5.998], [3.531, 0.72, 7.105], [8.379, 7.585, 7.678], [4.743, 6.877, 3.655], [2.424, 8.525, 8.268], [8.974, 9.638, 6.146], [6.004, 10.086, 6.469], [1.399, 2.312, 6.743], [6.028, 4.585, 7.192], [0.285, 4.542, 7.076], [9.689, 1.852, 7.427], [0.52, 7.132, 9.729]], "Si": [[0.508, 10.113, 1.435], [1.41, 5.736, 6.821], [10.434, 2.966, 6.494], [2.586, 1.885, 7.816], [7.542, 9.548, 10.222], [5.317, 9.576, 0.327], [8.145, 4.669, 4.994], [3.992, 8.338, 3.237], [7.604, 4.07, 7.692], [0.704, 7.662, 2.951], [3.362, 4.628, 9.077], [3.986, 3.106, 3.222], [5.647, 8.768, 5.569], [9.05, 8.877, 8.457], [8.871, 2.176, 3.95], [2.796, 8.535, 1.098], [7.662, 3.511, 10.026], [1.096, 8.809, 7.231], [2.082, 7.215, 9.261], [10.027, 2.183, 1.069], [1.774, 1.593, 2.462], [6.472, 6.862, 3.75], [5.446, 2.975, 7.523], [2.735, 0.471, 10.46], [2.336, 3.317, 0.8], [5.895, 2.728, 4.559], [10.032, 7.5, 0.283]], "Y": [[3.079, 0.424, 5.023], [0.934, 4.245, 3.839], [6.422, 6.697, 8.584], [10.358, 0.698, 9.16], [5.079, 5.512, 1.004], [4.56, 9.609, 8.103], [8.857, 7.63, 5.525], [5.352, 1.893, 0.831], [10.385, 10.498, 4.799], [6.589, 10.429, 3.219], [4.485, 5.659, 5.802], [8.419, 4.824, 1.899], [7.698, 0.725, 6.818], [10.462, 4.84, 9.648]]}}, "structure_relaxed_by_dft": {"cubic_cell_side_angstrom": 10.706, "positions_angstrom": {"N": [[4.754, 5.408, 9.577], [6.028, 8.609, 9.804], [1.912, 9.822, 0.43], [4.355, 0.023, 10.166], [9.289, 2.95, 10.442], [10.294, 2.541, 4.799], [10.682, 8.437, 1.572], [2.062, 4.115, 10.083], [1.073, 0.136, 2.932], [6.758, 10.399, 0.868], [8.855, 8.423, 10.179], [4.455, 8.8, 1.594], [5.146, 7.637, 6.744], [7.005, 5.887, 5.012], [0.813, 2.945, 1.715], [3.783, 3.2, 8.021], [2.863, 1.62, 1.041], [1.882, 1.176, 9.174], [2.424, 5.875, 8.191], [6.859, 2.64, 8.558], [4.447, 9.435, 4.429], [10.628, 9.388, 8.195], [5.863, 2.119, 6.103], [9.666, 5.914, 0.64], [10.207, 0.551, 0.733], [5.296, 1.772, 3.172], [6.673, 3.722, 0.681], [8.238, 0.698, 4.281], [8.648, 3.948, 6.417], [2.376, 8.127, 2.728], [4.852, 4.041, 4.305], [8.067, 4.906, 9.046], [6.894, 8.408, 4.342], [3.634, 3.959, 1.755], [2.558, 2.348, 3.776], [8.094, 10.322, 8.776]], "O": [[9.04, 2.569, 2.36], [2.234, 5.346, 5.482], [10.548, 8.296, 4.191], [7.51, 3.307, 4.133], [9.367, 5.132, 4.054], [0.801, 6.073, 2.892], [6.848, 6.385, 2.244], [0.7, 7.23, 6.688], [2.928, 7.347, 10.655], [1.555, 9.762, 5.991], [3.527, 0.71, 7.125], [8.388, 7.564, 7.666], [4.74, 6.876, 3.652], [2.425, 8.511, 8.265], [8.961, 9.622, 6.135], [5.995, 10.081, 6.465], [1.405, 2.307, 6.715], [6.023, 4.574, 7.181], [0.288, 4.535, 7.066], [9.692, 1.837, 7.415], [0.519, 7.123, 9.723]], "Si": [[0.5, 10.1, 1.442], [1.413, 5.731, 6.82], [10.427, 2.958, 6.479], [2.572, 1.881, 7.815], [7.539, 9.541, 10.209], [5.311, 9.573, 0.32], [8.131, 4.672, 5.005], [3.984, 8.34, 3.236], [7.598, 4.051, 7.691], [0.705, 7.654, 2.95], [3.36, 4.616, 9.07], [3.983, 3.109, 3.209], [5.647, 8.762, 5.562], [9.048, 8.872, 8.431], [8.864, 2.176, 3.946], [2.788, 8.536, 1.097], [7.659, 3.497, 10.022], [1.105, 8.803, 7.224], [2.084, 7.2, 9.26], [10.021, 2.182, 1.073], [1.769, 1.592, 2.463], [6.467, 6.862, 3.748], [5.432, 2.959, 7.514], [2.72, 0.474, 10.451], [2.327, 3.322, 0.8], [5.888, 2.726, 4.546], [10.019, 7.493, 0.282]], "Y": [[3.1, 0.446, 5.035], [0.944, 4.252, 3.854], [6.418, 6.686, 8.569], [10.33, 0.7, 9.163], [5.081, 5.494, 0.994], [4.548, 9.594, 8.097], [8.86, 7.608, 5.513], [5.353, 1.887, 0.814], [10.387, 10.494, 4.823], [6.59, 10.423, 3.203], [4.489, 5.657, 5.795], [8.418, 4.834, 1.92], [7.688, 0.724, 6.801], [10.445, 4.827, 9.637]]}}, "run_times": ["melt and quench on the learned potential PET-MAD-S 1.6 (with VASP's single points, to correct its pressure), 6 runs (96 to 103 atoms): 6,774 to 8,701 s each on 4 vCPUs (AMD EPYC).", "r²SCAN+rVV10 relaxation in VASP, 6 runs (96 to 103 atoms): 301 to 1,224 s each on 16 vCPUs (AMD EPYC, Intel Xeon).", "r²SCAN response to a field in VASP, 4 runs (96 to 103 atoms): 730 to 976 s each on 16 vCPUs (Intel Xeon).", "r²SCAN+rVV10 force constants in VASP, 4 runs (96 to 103 atoms): 496 to 525 s each on 16 vCPUs (AMD EPYC, Intel Xeon).", "r²SCAN+rVV10 elastic constants in VASP, 6 runs (96 to 103 atoms): 631 to 1,044 s each on 16 vCPUs (AMD EPYC, Intel Xeon).", "HSE06 levels in VASP, 4 runs (96 to 103 atoms): 169 to 204 s each on 16 vCPUs (AMD EPYC).", "r²SCAN optical spectrum in VASP, 4 runs (96 to 103 atoms): 430 to 540 s each on 16 vCPUs (AMD EPYC, Intel Xeon)."]}